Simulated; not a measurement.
{"material": "amorphous Ta₅₄Si₁₀Te₃₆ oxide", "nominal_atomic_percent": {"O": 69.42, "Si": 3.06, "Ta": 16.51, "Te": 11.01}, "how_its_cells_were_made": "The learned potential PET-MAD-S 1.6 cooled 6 melts of about 99 atoms (starting temperature 4100 to 4500 K) at 90 to 98 K/ps, with its pressure corrected to DFT's, to 45% of their starting temperature, and then to 300 K in a few ps. VASP, in r²SCAN+rVV10 without spin, then relaxed each glass's atoms and volume at 0 K. Springs kept the hot anions from pairing. So fast a quench leaves more disorder than a real glass has, and the composition may really crystallise or unmix.", "cells": 6, "density": {"method": "The volume that VASP's r²SCAN+rVV10 gave after the learned potential's quench.", "known_error": "It was 4% from the measured density (root mean square) in 45 oxide glasses and dense films.", "g_per_cm3": 6.32}, "thermal_conductivity": {"method": "Calculated by the harmonic theory of Allen and Feldman, in r²SCAN+rVV10 without spin, by our plane-wave PAW DFT code. That relaxed each cell's atoms again at its volume, to 0.003 eV/Å, and found its force constants by perturbation theory, at 500 eV and Γ. They were interpolated to 4×4×4 wavevectors, with the long-ranged forces of the Born charges. A mode's diffusivity sums its couplings to the others by the heat flux, and we gave that sum's delta function a Gaussian's standard deviation of 1.1 meV, which is four spacings of the lower half of the modes. The modes have Bose–Einstein statistics, and the structure is frozen at every temperature. Anharmonicity, the long free paths of sound waves, any electrons' heat and a film's interfaces are left out.", "known_error": "It usually reads low, and it failed its check on films. For about 55 bulk oxide glasses at room temperature, it gave a median 0.8 of the measured value, and 0.65 to 1.1 for eight in ten. About a quarter of those were measured as diffusivities, which we multiplied by our own heat capacities. For 19 oxide and nitride films the median was 0.8 too, but that range was 0.5 to 1.6, and it predicted the changes between one laboratory's films no better than assuming none. In–Zn and In–Ga–Zn oxides read 0.45 to 0.75, and no oxide of Hf or Zr could be checked. Other temperatures are nearly unchecked, and the cold values can be much lower still, as Si₃N₄'s was at 100 K.", "numerical_tests": "In tests on three to fourteen oxide cells each, other k-points, a higher cutoff or HSE06 moved the value at 300 K by under 2%. Twice the atoms moved Al₂O₃'s by 2%, and SiO₂'s by −1 ± 8%. VASP's force constants, with our own sum, agreed within 3% in two cells.", "at_300_k_w_per_m_k": 0.58, "its_standard_error_over_the_cells": 0.02, "by_cell_at_300_k_w_per_m_k": {"1": 0.524, "2": 0.578, "3": 0.617, "4": 0.642, "5": 0.567, "6": 0.551}, "thermal_diffusivity_at_300_k_mm2_per_s": 0.278, "by_temperature_w_per_m_k": {"100 K": 0.312, "150 K": 0.414, "200 K": 0.486, "250 K": 0.54, "300 K": 0.58, "400 K": 0.632, "500 K": 0.664, "600 K": 0.683}}, "minimum_thermal_conductivity": {"method": "Cahill and Pohl's formula, for comparison, with the speeds of sound from Voigt's averages of VASP's r²SCAN+rVV10 elastic constants. For those a learned potential proposed how the ions follow a strain.", "known_error": "For about 75 oxides and nitrides, the value at 300 K was a median 1.0 times the measured one, and 0.7 to 1.6 for eight in ten. Such cells' Young's moduli average about a fifth under the measured ones, so the speeds are probably a tenth low.", "longitudinal_and_transverse_speeds_km_per_s": [3.67, 2.09], "at_300_k_w_per_m_k": 0.69, "at_high_temperature_w_per_m_k": 0.73}, "thermodynamics": {"method": "Our harmonic sums over the same r²SCAN+rVV10 modes of our DFT code, at constant volume.", "known_error": "They weren't checked against measurements. They leave out anharmonicity, expansion, the glass transition and the configurational entropy.", "heat_capacity_j_per_g_k": {"100 K": 0.148, "150 K": 0.212, "200 K": 0.262, "250 K": 0.301, "300 K": 0.329, "400 K": 0.368, "500 K": 0.391, "600 K": 0.406}, "vibrational_entropy_at_300_k_j_per_k_and_mole_of_atoms": 20.9, "zero_point_energy_mev_per_atom": 71.5}, "vibrations": {"method": "Our sums over the same harmonic r²SCAN+rVV10 modes and Allen–Feldman diffusivities of our DFT code, with the cells pooled. A participation ratio is 1 where all atoms share a mode's energy equally.", "known_error": "They weren't checked against measurements. In four cells of various glasses, VASP's wavenumbers agreed within about 5 cm⁻¹ (root mean square). So small a cell describes the lowest band poorly, and overstates a localised mode's participation ratio.", "columns": ["per cent of the modes", "their mean diffusivity in mm²/s", "per cent of the conductivity at 300 K", "their mean participation ratio at Γ", "per cent of the infrared intensity at Γ, by the Born charges of every cell"], "by_wavenumber_per_cm": {"0 to 100": [12.4, 0.442, 26.4, 0.26, 0.9], "100 to 200": [17.8, 0.29, 24.1, 0.36, 5.3], "200 to 300": [15.8, 0.268, 18.3, 0.38, 12.2], "300 to 400": [13.7, 0.249, 13.2, 0.34, 13.3], "400 to 500": [11.1, 0.169, 6.4, 0.23, 9.4], "500 to 600": [6.9, 0.141, 2.8, 0.15, 14.1], "600 to 700": [8.3, 0.211, 4.0, 0.18, 23.0], "700 to 800": [4.8, 0.302, 2.6, 0.18, 8.8], "800 to 900": [4.0, 0.268, 1.6, 0.18, 5.8], "900 to 1000": [3.7, 0.155, 0.6, 0.11, 4.5], "1000 to 1100": [1.4, 0.08, 0.1, 0.06, 2.4], "1100 to 1200": [0.2, 0.021, 0.0, 0.02, 0.3]}}, "dielectric_response": {"method": "Perturbation theory in r²SCAN+rVV10 by our DFT code, on a shifted 2×2×2 mesh, with the ions' part from the harmonic modes at Γ. One soft mode can dominate that part in a cell, so these are medians over every cell.", "known_error": "These weren't themselves checked against measurements. In 356 oxide cells both constants were a median 2% above those of a method in VASP, whose static constant erred by about 25% against measured oxides. That one was 1.6 to 1.8 times too high for five of nine films with much La or Zr, and only 0.4 to 0.6 of the four highest measured constants, those of Nb₂O₅, SrTa₂O₆, LaLuO₃ and a bismuth borate.", "electronic_dielectric_constant": 4.13, "static_dielectric_constant": 17.3, "mean_born_charges_e": {"O": -2.34, "Si": 4.02, "Ta": 6.27, "Te": 4.23}}, "run_times": ["r²SCAN+rVV10 relaxation, perturbation theory with a field and Allen–Feldman sums in our DFT code, 6 runs (98 to 102 atoms): 556 to 672 s each on 16 vCPUs (AMD EPYC)."]}